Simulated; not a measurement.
{"what": "The passage of one Ar atom from the gas through graphene with a 21.8° tilt boundary of pentagons and heptagons.", "series": ["Gases through graphene with a 21.8° tilt boundary of pentagons and heptagons (the gas changes)", "Ar through openings in graphene (the opening changes)"], "method": "Plane-wave PAW DFT in VASP 6.6.1, with Gaussian smearing of 0.05 eV, and a correction of the energy for the cell's dipole. Structures, and every value that names no other method, are from r²SCAN+rVV10 on a shifted 2×2 k-mesh, at its own lattice constant. Structures, paths and vibrations are on quicker settings (450 eV, coarser grids and softer datasets), and the values under energies are single points at 500 eV. At each minimum and top the next lower total moment was tried too. So was the next higher, if the free guest and the empty sheet have that much, if moments were opposed, or if the gap for turning a spin was under 1.2 eV. Where a low-lying state had two or more unpaired electrons on separate atoms, one start with those opposed was tried as well. The values of HSE06+D3(BJ), rev-vdW-DF2, RPBE+D3(0) are single points at those structures, from r²SCAN+rVV10's lowest spin state and any of another total within 0.4 eV, and not their own minima or saddles. D3 is added by the library dftd3, with no three-body term. Each value under energies includes the change that r²SCAN+rVV10 gave on a shifted 4×4 k-mesh. The periodic cell is neutral, with one guest, and the sheet free-standing, with no substrate or field. Spin is collinear, with no spin–orbit coupling. Energies are static, with no zero-point or thermal terms, except where they say so.", "search": "The learned potential PET-MAD-S 1.6 proposed the structures. It relaxed the gas from 36 random places and turns within the sheet, each at a fixed height and within 1.9 Å of the defect's middle, and from ten above it. From 3 of the lowest of those in which the gas and the sheet stayed whole, it pulled the gas out to both sides, which gave 3 whole ways through. r²SCAN+rVV10 followed the lowest from end to end, by our own optimiser: each image was relaxed across the path, with a spring to its proposed place, and the saddles of any highest humps were then converged with no spring. A saddle's order was tested only in the gas's own vibrations. Minima were relaxed in r²SCAN+rVV10 with every atom free and the cell fixed. No way was tried on which the gas comes out in pieces or changes atoms with the sheet, and reactions weren't searched for, so a lower route or minimum may exist.", "lab_check": "This kind missed four of its five marks against measurements, in r²SCAN+rVV10, one of them only for want of two rates. The barriers out of bilayer silica's cage for Ar, Kr and Xe are 1% under, 11% over and 22% over those that we infer from release temperatures on Ru (Zhong et al., Adv. Funct. Mater. 29, 1806583), so their rise from Ar to Xe is 57% too steep. Ten wells on graphene are 19% deeper in all than values scaled from graphite's, and neon's twice as deep. Three wells' heights are within 4%. Of twelve measured limits on rates through perfect sheets, ten are met, and for two we have no rate. We found no measured barrier for a known vacancy, boundary or hole, so those are unchecked.", "known_errors": "The search can miss a lower path or minimum. Eight random cases were searched again, harder and from another seed: seven gave the same within 2 meV, and one a top 16% higher. In cells 1.8 times as large, three cases on graphene and h-BN had tops and wells within 7%. The other functionals are at the main one's lattice constant, so part of their spread is strain. In graphene and h-BN, RPBE gains about 0.8 eV for each Å by which the sheet's bonds lengthen in all, which can be most of a low barrier, and rev-vdW-DF2 a third of that. On the chalcogenides that turns the relaxations' noise into up to 0.01 eV, or all of helium's well. ", "definitions": "Energies count from the free, relaxed gas and the empty sheet, unless they say otherwise. The path runs from above the sheet to below it. A height is that of the gas's centre of mass over the sheet's middle plane, as that lies about the opening. A well is a minimum in which the gas is whole, and none of its atoms lies within 1.2 times their covalent radii's sum of one of the sheet's. A minimum that fails that test counts as bonded, but for a noble gas's. The energy that is simply called the well's is that of the lowest before the path's first hump, or where the faces are alike, of any deeper one after its last, whose mirror image would come first. One within the opening is any between the first and last humps, and can lie outside the sheet. The contacts are the shortest, and the tightest for the atoms' covalent radii, and needn't be whole shells. An element's widening is the mean move, away from the gas and within the sheet's plane, of its atom that is nearest to the gas and any up to 0.3 Å further.", "empty_sheet": {"cell": "C96", "lattice_constant_A": 2.456, "faces_are_alike": true, "widest_straight_channel_radius_to_the_nuclei_A": 1.54, "cell_moment_muB": 0, "about": "The cell holds two opposed boundaries, 9.7 Å apart. Its sides were relaxed beforehand in another program (our DFT code), and scaled to this lattice constant."}, "free_gas": {"moment_muB": 0}, "energies": {"top_over_the_free_gas_eV": {"r²SCAN+rVV10": 15.27, "HSE06+D3(BJ)": 15.73, "rev-vdW-DF2": 14.55, "RPBE+D3(0)": 14.63}, "well_over_the_free_gas_eV": {"r²SCAN+rVV10": -0.105, "HSE06+D3(BJ)": -0.103, "rev-vdW-DF2": -0.097, "RPBE+D3(0)": -0.082}, "top_over_the_well_eV": {"r²SCAN+rVV10": 15.38, "HSE06+D3(BJ)": 15.84, "rev-vdW-DF2": 14.65, "RPBE+D3(0)": 14.71}}, "the_gas's_vibrations_per_cm": {"about": "Harmonic, with the sheet held still, and negative where imaginary. Those under about 100 are within the noise.", "at_the_top": [339, 553], "along_the_path": -163}, "what_zero_point_energy_would_add_to_the_top_eV": 0.055, "rates": {"about": "Passages a second through one opening, from the gas at 1 bar, by harmonic transition-state theory with no tunnelling: the prefactor times exp(−top/kT). The prefactor has the ideal gas's free energy, and its vibrations and zero-point energy, free and at the top, with the sheet held still and soft or imaginary modes taken as at least 50 cm⁻¹. It counts one saddle, however many alike there are, and assumes that the opening is empty, so it's rough, by a factor of ten or more. A method whose rate would exceed that at which the gas arrives at the channel is left out.", "at_25_C": {"the_gas's_entropy_J_per_mol_K": 155, "log10_of_arrivals_per_s": 8.3, "log10_of_the_prefactor_per_s": 5.0, "log10_of_the_rate_per_s": {"r²SCAN+rVV10": -253.1, "HSE06+D3(BJ)": -260.9, "rev-vdW-DF2": -241.0, "RPBE+D3(0)": -242.3}, "spread_in_decades": 19.9}, "at_400_C": {"the_gas's_entropy_J_per_mol_K": 172, "log10_of_arrivals_per_s": 8.1, "log10_of_the_prefactor_per_s": 5.3, "log10_of_the_rate_per_s": {"r²SCAN+rVV10": -109.0, "HSE06+D3(BJ)": -112.5, "rev-vdW-DF2": -103.6, "RPBE+D3(0)": -104.2}, "spread_in_decades": 8.8}}, "well_before_the_top": {"height_A": 3.29, "from_the_axis_A": 0.12, "closest_contacts_A": ["Ar to C 3.58", "Ar to C 3.59", "Ar to C 3.63", "Ar to C 3.69", "Ar to C 3.69", "Ar to C 3.69"], "bader_charge_e": 0.0, "largest_move_of_a_sheet_atom_A": 0.04, "cell_moment_muB": 0}, "top_of_the_path": {"from_the_axis_A": 0.92, "closest_contacts_A": ["Ar to C 1.68", "Ar to C 1.86"], "bader_charge_e": 0.16, "widening_A": {"C": 0.85}, "largest_move_of_a_sheet_atom_A": 1.92, "sheet_bonds_opened": ["C–C from 1.49 to 3.30 Å"], "cell_moment_muB": 0, "energy_of_deforming_the_sheet_alone_eV": 9.14}, "path": {"about": "In r²SCAN+rVV10 on the quicker settings and the coarser mesh, with the smearing's entropy. Here energies count from the first image, in which the gas is already near the sheet, at about -0.10 eV from the free gas. The images include the saddles that were climbed. The others are only roughly relaxed, on springs, and can lie a few per cent over those. Of two humps that mirror each other only one was climbed.", "images_eV": [0.0, 0.01, 0.02, 0.02, 0.02, 0.01, 0.0, 0.04, 0.49, 2.67, 9.42, 12.25, 15.27, 13.86, 11.21, 6.54, 2.29, 0.62, 0.09, 0.03, 0.02], "saddles": [{"eV": 15.27}]}, "structures": {"about": "Cartesian positions in Å, from r²SCAN+rVV10, of the guest and then of 30 of the sheet's atoms about its way.", "cell": [[13.058, 0.0, 0.0], [0.0, 19.357, 0.0], [0.0, 0.0, 14.0]], "empty": ["C -3.27 2.38 0.03", "C -2.79 1.11 0.04", "C -1.43 0.72 0.04", "C 0.95 1.39 0.03", "C -0.44 1.71 0.03", "C 5.10 -0.72 0.04", "C 1.84 2.52 0.02", "C 1.38 3.87 0.01", "C -2.31 3.41 0.01", "C -0.92 3.08 0.02", "C 0.00 4.16 0.01", "C 3.74 -1.11 0.04", "C 3.26 2.38 0.03", "C 3.26 -2.38 0.03", "C 4.22 -3.41 0.02", "C -2.31 -3.41 0.02", "C 2.89 0.00 0.04", "C 1.50 0.00 0.03", "C 3.74 1.11 0.04", "C 5.10 0.72 0.04", "C 1.84 -2.52 0.02", "C -0.44 -1.71 0.03", "C 0.95 -1.39 0.03", "C -0.92 -3.08 0.02", "C 0.00 -4.16 0.01", "C 1.38 -3.87 0.01", "C -1.43 -0.72 0.04", "C -3.64 0.00 0.04", "C -2.79 -1.11 0.04", "C -3.27 -2.38 0.03"], "well_before_the_top": ["Ar -0.12 -0.01 3.25", "C -3.27 2.38 0.00", "C -2.79 1.11 0.00", "C -1.43 0.72 0.00", "C 0.95 1.39 0.00", "C -0.44 1.71 0.00", "C 5.10 -0.72 0.01", "C 1.84 2.52 0.00", "C 1.38 3.87 0.00", "C -2.31 3.41 0.00", "C -0.92 3.08 0.00", "C 0.00 4.16 0.00", "C 3.74 -1.11 0.01", "C 3.26 2.38 0.00", "C 3.26 -2.38 0.01", "C 4.22 -3.41 0.01", "C -2.31 -3.41 0.00", "C 2.89 0.00 0.01", "C 1.50 0.00 0.00", "C 3.74 1.11 0.01", "C 5.10 0.72 0.01", "C 1.84 -2.52 0.01", "C -0.44 -1.71 0.00", "C 0.95 -1.39 0.00", "C -0.92 -3.08 0.00", "C 0.00 -4.16 0.00", "C 1.38 -3.87 0.00", "C -1.43 -0.72 0.00", "C -3.64 0.00 0.00", "C -2.79 -1.11 0.00", "C -3.27 -2.38 0.00"], "top_of_the_path": ["Ar 0.80 -0.46 1.36", "C -3.20 2.36 0.30", "C -2.72 1.08 0.56", "C -1.37 0.70 0.84", "C 1.08 1.83 1.11", "C -0.38 1.82 0.84", "C 5.05 -0.70 0.63", "C 1.97 2.81 0.64", "C 1.46 4.03 0.20", "C -2.26 3.43 0.22", "C -0.87 3.15 0.43", "C 0.05 4.23 0.18", "C 3.69 -1.04 1.05", "C 3.38 2.53 0.56", "C 3.17 -2.41 0.91", "C 4.12 -3.39 0.43", "C -2.43 -3.51 0.23", "C 3.09 0.25 1.31", "C 1.87 0.79 1.66", "C 3.92 1.27 0.86", "C 5.17 0.76 0.52", "C 1.79 -2.84 1.03", "C -0.66 -2.08 1.07", "C 0.65 -2.28 1.70", "C -1.07 -3.31 0.53", "C -0.08 -4.32 0.32", "C 1.33 -4.06 0.46", "C -1.48 -0.87 0.93", "C -3.61 -0.02 0.49", "C -2.82 -1.17 0.62", "C -3.34 -2.42 0.35"]}, "run_times": ["r²SCAN+rVV10 relaxations of the perfect sheet's unit in VASP, at eight lattice constants (2 atoms): 292 s on 8 vCPUs (AMD EPYC).", "r²SCAN+rVV10 relaxation in VASP, with any trials of other spin states, 5 runs (96 to 97 atoms): 1,489 to 2,932 s each on 16 vCPUs (AMD EPYC).", "a search for resting places and paths, by the learned potential PET-MAD-S 1.6 (97 atoms): 1,809 s on 8 vCPUs (AMD EPYC).", "r²SCAN+rVV10 relaxation of one image across its path, in VASP, 22 runs (97 atoms): 516 to 3,531 s each on 16 vCPUs (AMD EPYC, Intel Xeon).", "r²SCAN+rVV10 search for a saddle in VASP, with the guest's vibrations and any trials of other spin states there (97 atoms): 6,389 s on 16 vCPUs (AMD EPYC).", "single points in VASP, with any trials of other spin states, by r²SCAN+rVV10, rev-vdW-DF2, RPBE+D3(0), 3 runs (96 to 97 atoms): 6,090 to 8,473 s each on 16 vCPUs (AMD EPYC, Intel Xeon).", "single points in VASP, with any trials of other spin states, by r²SCAN+rVV10, HSE06+D3(BJ), 3 runs (96 to 97 atoms): 2,837 to 3,556 s each on 32 vCPUs (AMD EPYC).", "single points in VASP, with any trials of other spin states, by r²SCAN+rVV10 (96 atoms): 7,285 s on 16 vCPUs (AMD EPYC).", "single points in VASP, with any trials of other spin states, by r²SCAN+rVV10, rev-vdW-DF2, RPBE+D3(0) (1 atoms): 143 s on 8 vCPUs (AMD EPYC).", "single points in VASP, with any trials of other spin states, by r²SCAN+rVV10, HSE06+D3(BJ) (1 atoms): 107 s on 8 vCPUs (AMD EPYC).", "single points in VASP, with any trials of other spin states, by r²SCAN+rVV10 (1 atoms): 88 s on 8 vCPUs (AMD EPYC)."]}